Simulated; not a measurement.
{"formula": "Fr4US5", "space_group": "I4", "property": "electric field gradients and quadrupole couplings", "method": {"name": "r²SCAN+rVV10", "program": "dft", "known_error": "In our tests on 74 crystals, 83 quadrupole couplings of various elements lay typically 10% from the measured ones, and within 25% four times in five, though small ones can be far off."}, "notes": ["The gradients are for atoms at rest. Vzz is the tensor's principal value of largest size. A coupling is the size of eQVzz/h, for the isotope's tabulated quadrupole moment Q (Stone, IAEA, INDC(NDS)-0833, 2021). A site's number counts its element's sites in the structure's order. The gradients are calculated with harder PAW data than usual, which can change the gradients at elements other than U by about a tenth.", "Spin–orbit coupling is left out, which can move the gradients at and beside U. In our tests it moved some heavy elements' by next to nothing, and Bi's in Bi₂Se₃ by over half.", "The remaining notes are on the crystal's structure and ground state.", "Nearly all the compounds of Fr from which the hull is built are copies of like elements' compounds, so a missing competing phase is likelier than usual.", "The gap in r²SCAN+rVV10 is typically 20 to 30% too narrow, by our tests.", "With spin–orbit coupling a gap in r²SCAN+rVV10 is usually too narrow, so it needn't be nearer the real one than the gap without."], "caution": "Some of these results are doubtful; see the notes after them.", "structure": {"cell": {"a": 10.467, "c": 6.8}, "sites": [["Fr", "8c", 0.0764, 0.3131, 0], ["U", "2a", 0, 0, 0.469], ["S", "2a", 0, 0, 0.1018], ["S", "8c", 0.0887, 0.2217, 0.5033]], "relaxed_in": "r²SCAN+rVV10", "starting_structure": "a guess, made by putting other elements into another crystal's structure, with its cell estimated from like compounds, by learned potentials and a fit to DFT's volumes"}, "values": {"sites": {"Fr": {"Vzz_1e21_V_per_m2": -14.3, "asymmetry": 0.84}, "U": {"Vzz_1e21_V_per_m2": 61.9, "asymmetry": 0.0, "Vzz_axis": "along c (towards a neighbouring S)"}, "S1": {"Vzz_1e21_V_per_m2": -1.09, "asymmetry": 0.0, "isotope": "33S", "quadrupole_coupling_size_MHz": 1.84, "highest_NQR_line_MHz": 0.918}, "S2": {"Vzz_1e21_V_per_m2": 2.72, "asymmetry": 0.75, "isotope": "33S", "quadrupole_coupling_size_MHz": 4.56, "highest_NQR_line_MHz": 2.48}}}, "ground_state": {"method": "r²SCAN+rVV10", "program": "dft", "energy_above_hull_meV_per_atom": 0, "magnetic_order": "none"}, "notes_on_the_results": {"notes": ["Where the asymmetry is near 1, Vzz's sign and axis say little."]}, "run_times": {"this_property": ["r²SCAN+rVV10 single point with electric field gradients (10 atoms, 108 k-points, 800 eV cutoff): 2.1 min on 16 vCPUs (Intel Xeon)."]}}